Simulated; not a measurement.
{"formula": "RbCoRu2O8", "space_group": "C2/m", "property": "magnetic ground state among collinear orders", "method": {"name": "r²SCAN+U (U = 2.3 eV on Co)", "program": "dft", "known_error": "On oxides and halides with a U in our tests, it told rightly whether a magnet has a net moment or is an antiferromagnet in 158 of 184, missed measured ordered moments by 0.3 μB on average, and gave an order to 10 of 11 that really have none. Its competing phases and elements may have used any of our builds. Put on one zero, their energies agreed within 0.13 meV per atom in nine of ten, but about one magnetic run in fifty ended in another state."}, "notes": ["The moments are spins alone, and a site's is that within a sphere whose radius is about 0.4 of its atom's shortest bond. That holds only a third to three quarters of a 4d or 5d ion's spin.", "A label such as O1 counts that element's sites, in the structure's order.", "The polarisation is averaged over about 0.1 eV, and is negative since it favours the spin of the negative moments."], "caution": "Some of these results are doubtful; see the notes after them.", "values": {"magnetic_order": "ferrimagnetic", "kind_of_order_is_decided_in_this_method": false, "net_moment_μB_per_formula_unit": 0.0, "site_moments_μB": {"Co": 2.51, "Ru": -0.56, "O1": -0.07, "O2": -0.15, "O3": -0.1}, "spin_polarisation_at_fermi_level_percent": -100, "whole_band_gap_of_the_insulating_spin_eV": 1.87, "list_of_orders": [{"order": "the ground state's order (spins opposed in all of the Co–Ru pairs at 3.50 Å, all at 3.53 Å and none of the Ru–Ru pairs at 5.05 Å)", "energy_meV_per_magnetic_atom": -50}, {"order": "spins opposed in all of the Co–Ru pairs at 3.50 Å, all at 3.53 Å and all of the Ru–Ru pairs at 5.05 Å", "energy_meV_per_magnetic_atom": -49}, {"order": "spins opposed in half of the Co–Ru pairs at 3.50 Å, all at 3.53 Å and all of the Ru–Ru pairs at 5.05 Å", "energy_meV_per_magnetic_atom": -37}, {"order": "parallel spins", "energy_meV_per_magnetic_atom": 0}]}, "structure": {"cell": {"a": 8.383, "b": 5.752, "c": 8.135, "beta": 97.41}, "sites": [["Rb", "2a", 0, 0, 0], ["Co", "2c", 0, 0, 0.5], ["Ru", "4i", 0.3896, 0, 0.6994], ["O", "4i", 0.2395, 0, 0.5284], ["O", "4i", 0.3218, 0, 0.8909], ["O", "8j", -0.0046, 0.2465, 0.317]], "relaxed_in": "r²SCAN+U (U = 2.3 eV on Co)", "starting_structure": "a calculated one from the Alexandria database"}, "ground_state": {"method": "r²SCAN+U", "program": "dft", "energy_above_hull_meV_per_atom": 80}, "notes_on_the_results": {"notes": ["Another order lies about as low in the rougher runs, and the net moment is small, so the kind of order isn't decided.", "By their coarse meshes of k-points, the list's energies can be several meV off.", "Spins are opposed in all of the Co–Ru pairs at 3.45 Å and in all at 3.49 Å.", "This is the lowest state found from 14 collinear starts. The list's distances and energies, per Co or Ru atom, are from rougher runs with fewer k-points, on the structure relaxed from parallel spins. With the two compared states relaxed and with the full k-points, this state lies 57 meV per Co or Ru atom below parallel spins. The list leaves out further states, from −36 up.", "The electrons with a U may settle in several states, and this is the lowest that a search found in this cell.", "It is a half-metal, with its gap in the spin of the positive moments.", "The crystal comes out as a metal with its U, which suits insulators: a U favours moments, and an order of charges or orbitals that would open a gap can be missed.", "The ground state leaves out spin–orbit coupling, which is strong on Ru, and can change or remove the moments, and with them the order and any gap."]}}